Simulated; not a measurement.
{"formula": "C16H14N4O4", "space_group": "P-1", "property": "relaxed structure and formation energy", "method": {"name": "r²SCAN+rVV10", "program": "dft", "known_error": "On molecular and organic crystals with hydrogen in our tests, none with a Hubbard U, it put 14 formation energies 0.1 eV per atom below their measured enthalpies, and made volumes 5% too small, on average. Its competing phases and elements may have used any of our builds. Put on one zero, their energies agreed within 0.13 meV per atom in nine of ten, but about one magnetic run in fifty ended in another state."}, "notes": ["The hull is built from a list of measured and predicted phases of these elements, in the same method. Most of those were relaxed by a learned potential and then loosely by DFT, which in a few left the potential's cell as it was.", "The formation energy leaves out zero-point energy, which matters with so much hydrogen, and in our tests those of compounds rich in N–H bonds lay 0.06 to 0.19 eV per atom below their measured enthalpies.", "The cohesive energy is relative to free atoms, and not to free molecules.", "An organic compound can lie far above the hull and still keep, since its bonds change only over high barriers.", "The groups are judged by their atoms' distances, and leave out bonds to metals.", "A label such as C1 counts that element's sites, in the structure's order.", "The formation energy is relative to graphite, H₂ molecules, O₂ molecules and N₂ molecules.", "Our list of phases has no other structure of this formula, so none was compared."], "caution": "Some of these results are doubtful; see the notes after them.", "structure": {"cell": {"a": 6.892, "b": 10.037, "c": 11.114, "alpha": 72.4, "beta": 83.26, "gamma": 69.48}, "sites": [["C", "2i", 0.1109, 0.3007, 0.4192], ["C", "2i", 0.1311, 0.1675, 0.4011], ["C", "2i", 0.1226, 0.657, 0.2408], ["C", "2i", 0.1344, 0.4181, 0.317], ["C", "2i", 0.1764, 0.1494, 0.2796], ["C", "2i", 0.1796, 0.3981, 0.1939], ["C", "2i", 0.1997, 0.2616, 0.1766], ["C", "2i", 0.2005, 0.525, 0.096], ["C", "2i", 0.2875, 0.0364, 0.8698], ["C", "2i", 0.2866, 0.763, 0.8703], ["C", "2i", 0.291, 0.6229, 0.8702], ["C", "2i", 0.3233, 0.8615, 0.7586], ["C", "2i", 0.3346, 0.5814, 0.757], ["C", "2i", 0.3647, 0.821, 0.6467], ["C", "2i", 0.3703, 0.6815, 0.6467], ["C", "2i", 0.3916, 0.3957, 0.6531], ["H", "2i", 0.0708, 0.3216, 0.5107], ["H", "2i", 0.1082, 0.078, 0.4781], ["H", "2i", 0.0995, 0.7629, 0.2571], ["H", "2i", 0.1344, 0.0372, 0.9095], ["H", "2i", 0.2302, 0.2398, 0.0852], ["H", "2i", 0.2513, 0.7921, 0.9578], ["H", "2i", 0.2832, 0.4173, 0.9602], ["H", "2i", 0.2971, 0.1471, 0.8489], ["H", "2i", 0.2786, 0.4644, 0.5786], ["H", "2i", 0.406, 0.9589, 0.9384], ["H", "2i", 0.3929, 0.2819, 0.6784], ["H", "2i", 0.3951, 0.8972, 0.5604], ["H", "2i", 0.4006, 0.6521, 0.5589], ["H", "2i", 0.4535, 0.6012, 0.3785], ["O", "2i", 0.1878, 0.9071, 0.3561], ["O", "2i", 0.2274, -0.0066, 0.1543], ["O", "2i", 0.3224, 0.9994, 0.7532], ["O", "2i", 0.3351, 0.4429, 0.7653], ["N", "2i", 0.1101, 0.5485, 0.34], ["N", "2i", 0.1649, 0.6528, 0.121], ["N", "2i", 0.1987, 0.0078, 0.2618], ["N", "2i", 0.2562, 0.5159, 0.9768]], "relaxed_in": "r²SCAN+rVV10", "before_relaxation": {"source": "a measured one from the Crystallography Open Database", "space_group": "P-1", "cell": {"a": 7.244, "b": 10.283, "c": 11.162, "alpha": 72.47, "beta": 83.66, "gamma": 70.43}, "sites": [["C", "2i", 0.1148, 0.3046, 0.4159], ["C", "2i", 0.1322, 0.1764, 0.3974], ["C", "2i", 0.1392, 0.6489, 0.2433], ["C", "2i", 0.1398, 0.4196, 0.3156], ["C", "2i", 0.1754, 0.1608, 0.2765], ["C", "2i", 0.1835, 0.4016, 0.1941], ["C", "2i", 0.2004, 0.2688, 0.1758], ["C", "2i", 0.2062, 0.5252, 0.0973], ["C", "2i", 0.282, 0.0289, 0.8644], ["C", "2i", 0.286, 0.7565, 0.8701], ["C", "2i", 0.2894, 0.6207, 0.871], ["C", "2i", 0.3231, 0.8509, 0.7589], ["C", "2i", 0.3302, 0.5792, 0.7602], ["C", "2i", 0.3625, 0.8105, 0.6498], ["C", "2i", 0.3659, 0.6756, 0.6503], ["C", "2i", 0.3816, 0.3934, 0.6616], ["H", "2i", 0.0859, 0.3167, 0.4959], ["H", "2i", 0.1156, 0.1007, 0.4638], ["H", "2i", 0.1223, 0.7361, 0.2589], ["H", "2i", 0.1528, 0.0278, 0.8939], ["H", "2i", 0.2281, 0.2546, 0.0965], ["H", "2i", 0.259, 0.7843, 0.9437], ["H", "2i", 0.271, 0.436, 0.9622], ["H", "2i", 0.2891, 0.1242, 0.8485], ["H", "2i", 0.2889, 0.4534, 0.5964], ["H", "2i", 0.376, 0.9631, 0.927], ["H", "2i", 0.3811, 0.2959, 0.6813], ["H", "2i", 0.387, 0.8742, 0.5756], ["H", "2i", 0.3923, 0.6489, 0.5761], ["H", "2i", 0.4898, 0.6026, 0.3664], ["O", "2i", 0.1791, 0.9254, 0.3484], ["O", "2i", 0.2239, 0.0096, 0.1513], ["O", "2i", 0.3236, 0.9868, 0.7514], ["O", "2i", 0.3291, 0.4427, 0.7707], ["N", "2i", 0.1201, 0.546, 0.3407], ["N", "2i", 0.1798, 0.6471, 0.1232], ["N", "2i", 0.195, 0.0224, 0.2573], ["N", "2i", 0.2538, 0.5167, 0.9783]]}}, "values": {"formation_energy_eV_per_atom": -0.118, "energy_above_hull_meV_per_atom": 324, "cohesive_energy_eV_per_atom": 5.03, "band_gap_eV": 1.36, "gap_is_direct": false, "least_direct_gap_eV": 1.39, "density_g_per_cm3": 1.58, "volume_Å3_per_atom": 9.03, "magnetic_order": "none", "covalent_groups_of_non_metals_per_formula_unit": {"C16H14N4O4": 1}, "dimensions_of_bonding": 0, "is_polar": false, "nearest_neighbours_Å": {"H–N": 1.01, "C–H": 1.08, "O–N": 1.23, "C–N": 1.31, "C–O": 1.36, "C–C": 1.37}, "neighbours": {"C1, C2, C7, C10, C14 and C15": "1 H at 1.08 Å and 2 C at 1.37 to 1.41 Å (C–C–C 119 to 121°)", "C3": "1 H at 1.09 Å and 2 N at 1.31 and 1.34 Å (N–C–N 128°)", "C4, C5 and C11": "1 N at 1.36 to 1.45 Å and 2 C at 1.38 to 1.43 Å", "C6": "3 C (1 at 1.40, 1 at 1.43 and 1 at 1.44 Å)", "C8": "2 N at 1.33 and 1.36 Å and 1 C at 1.44 Å", "C9 and C16": "3 H at 1.09 Å and 1 O at 1.43 Å", "C12 and C13": "1 O at 1.36 Å and 2 C at 1.39 to 1.41 Å", "H1, H2, H3, H4, H5, H6, H8, H9, H10, H11, H12, H13 and H14": "1 C at 1.08 to 1.09 Å", "H7": "1 N at 1.01 Å, with 1 O to the side at 2.11 Å (N–H···O 109°)", "O1 and O2": "1 N at 1.23 Å", "O3 and O4": "2 C at 1.36 to 1.43 Å (116° apart)", "N1 and N2": "2 C at 1.31 to 1.36 Å (116 to 118° apart)", "N3": "2 O at 1.23 Å (123° apart) and 1 C at 1.45 Å", "N4": "1 H at 1.01 Å and 2 C at 1.36 and 1.40 Å (C–N–C 130°)"}, "lowest_mixture_of_other_formulas": [{"formula": "NH4CH2O2N", "space_group": "Ibam", "share_of_atoms": 0.434, "formation_energy_eV_per_atom": -0.731, "structure_is_from": "the Materials Project"}, {"formula": "C", "share_of_atoms": 0.382}, {"formula": "NH3·H2O", "space_group": "Pbca", "share_of_atoms": 0.184, "formation_energy_eV_per_atom": -0.675}], "energy_above_that_mixture_meV_per_atom": 324}, "measured": ["Measured at 298 K: a = 7.244 Å, b = 10.283 Å, c = 11.162 Å, α = 72.47°, β = 83.66° and γ = 70.43° (Saad et al., Acta Crystallographica E, 2013; COD 2237219). The relaxed volume is 8.1% smaller. In the measured cell, the relaxed fractional coordinates put every atom but H within 0.18 Å of its measured place, and every H within 0.29 Å. A measured place of H is often rough, above all where it was found with X-rays, which hardly see H and put it too near the atom that it is bonded to."], "notes_on_the_results": {"notes": ["DFT reaches this structure both by itself and after a learned potential has taken the relaxation's first steps. No distortion of lower symmetry was looked for, except any that an order of spins or orbitals brings, so the crystal may be unstable against one.", "Its volume ends 8% smaller than in the measured structure from which it began. The calculation leaves out thermal and zero-point expansion.", "The strongest bonds, judged by their lengths, form separate C₁₆H₁₄O₄N₄ groups, and the shortest contact between those is H–H at 2.15 Å. Between atoms other than H it is C–O at 3.06 Å.", "No moments survive from a start with parallel spins.", "The band gap is indirect, from the zone-boundary point k = (0.5, 0.5, 0) to the zone-boundary point k = (0, 0, 0.5). The least direct gap lies at a point near k = (0.41, 0.23, −0.25). Here k is in the reciprocal axes of the conventional cell.", "In our tests on crystals of molecules, so narrow a gap in r²SCAN+rVV10 was typically 25 to 40% narrower than HSE06's, which may itself be too narrow."]}, "run_times": {"relaxation_and_ground_state": ["The learned potential PET-MAD, first guess at the structure, which DFT may not use (76 atoms): 39 s on 4 vCPUs (Intel Xeon).", "r²SCAN+rVV10 single point, 2 runs (76 atoms, 18 k-points, spin-polarised): 20 s each on 16 vCPUs (AMD EPYC).", "r²SCAN+rVV10 relaxation, 5 runs (76 atoms): from 15 s (18 k-points, 2 steps) to 53 s (12 k-points, 8 steps) on 16 vCPUs, summing to 2.9 min.", "r²SCAN+rVV10 single point with band energies, 3 runs (76 atoms, 18 k-points): from 18 s (bands at 15 k-points) to 81 s (bands at 87 k-points) on 16 vCPUs, summing to 2.2 min.", "Together these used 96 vCPU-minutes."]}}